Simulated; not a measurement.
{"material": "amorphous Zr₀.₆Hf₀.₄O₂ on GaP", "family": "amorphous insulators on silicon, germanium and other cubic channels", "design": {"channel": "GaP", "host": "Zr", "guest": "Hf", "share": 0.4, "nitrogen": 0}, "what": "one periodic stack of amorphous Zr₀.₆Hf₀.₄O₂ and GaP(001), with two interfaces", "formula": "Ga48Hf16Zr24O92P40", "method": "A stack is periodic, with two abrupt interfaces on GaP(001), and has no native oxide, interlayer, hydrogen or fixed charge. Both of the channel's faces end in Ga. The insulator has just enough extra anions to take the electrons of the faces' cut bonds. The insulator was melted and quenched between the faces by the learned potential PET-MAD, with every mass set to 25 u, under restraints that keep the channel whole, its back bonds free of anions, the anions apart and the film unpolarised. Then r²SCAN relaxed it for up to about eight steps at one k-point, with the channel's inner planes held, and lined up the two sides by the potentials at their atoms. The insulator's edges are medians over 6 cells of the glass alone, which PET-MAD quenched and r²SCAN relaxed. They are from PBE0 with 1/ε∞ of exact exchange, in one snapshot of PET-MAD's zero-point and 300 K vibrations. The channel's edges are HSE06's at r²SCAN's lattice, with the valence edge raised as spin–orbit coupling raises r²SCAN's. The code is our DFT code, but for the channel's lattice and spin–orbit shift and the glass's ε∞, which are VASP's.", "check_against_measurements": {"summary": "This method failed its check, against internal photoemission from one group on 12 channels and photoemission from seven groups on silicon. Between channels, a change in the insulator's conduction edge over the channel's valence edge was 0.68 eV off (root mean square), where 0.5 was allowed and predicting no change gives 0.70. A change of insulator was 0.69 eV off for electrons, against 0.64, and 0.87 for holes, against 0.92. Without silica, both were about twice as far off as predicting no change. Against internal photoemission, the conduction edges of insulators other than silica lay 0.5 eV too low on silicon, on average, and 0.5 eV too high on germanium. Barriers for holes were 0.7 eV too high on average, and Al₂O₃'s and HfO₂'s on silicon 0.9 to 2.3 eV too high. Nine of the alloy channels weren't compared, SiGe among them. The channel's gap, which the barrier for electrons subtracts, is unchecked, as are the density, the permittivity and the bonds.", "properties": {}}, "caveats": ["The potential feels no long-range field, and it sets where the ions near the interface end up, and so the interface's dipole. Melting eight pairs again in r²SCAN moved their mean barriers by up to 0.7 eV, and the standard errors leave that out.", "A stack has a gap if r²SCAN gives it over 0.3 eV at its one k-point. The others are averaged in, and the mean is unsound if they are the majority.", "By our own rule, a cell is partly crystallised if its cations' strongest Bragg peak is over half a perfect crystal's. Glassy ones have 0.15 to 0.4 of it, and some lie between.", "The hybrid's gaps of these glasses can miss those of real films by about 2 eV either way. Silica's is 9.9 eV against a measured 8.9 (Afanas'ev and Stesmans, 2000)."], "this_stack": {"electron_barrier_ev": 1.477, "hole_barrier_ev": 1.92, "r2scan_gap_at_one_k_point_ev": 2.308}, "mean_of_all_stacks": {"electron_barrier_ev": 1.153, "hole_barrier_ev": 2.243, "percent_with_a_gap": 100.0}, "partly_crystallised": false, "strongest_bragg_peak_of_the_cations": 0.28, "mean_atom_of_the_channel_faces": {"bonds_to_insulator_anions": 1.875, "bonds_to_insulator_cations": 0.0, "bonds_along_the_face": 0.0, "share_with_under_four_bonds": 0.125}, "largest_force_left_ev_angstrom": 0.083, "quench_ps": 14.1, "structure_from_learned_potential": {"lattice_angstrom": [[10.9, 0.0, 0.0], [0.0, 10.9, 0.0], [0.0, 0.0, 31.782]], "sites_fractional": [["Ga", 0.0165, 0.0142, 0.4261], ["Ga", 0.2463, 0.2412, 0.4262], ["Ga", 0.9797, 0.4799, 0.4287], ["Ga", 0.2791, 0.7692, 0.4299], ["Ga", 0.4941, 0.9911, 0.4342], ["Ga", 0.7811, 0.2782, 0.417], ["Ga", 0.522, 0.5161, 0.4351], ["Ga", 0.7473, 0.7353, 0.4273], ["P", 0.1292, 0.3795, 0.3865], ["P", 0.3836, 0.1228, 0.3876], ["P", 0.1293, 0.8703, 0.3879], ["P", 0.3835, 0.6237, 0.3892], ["P", 0.621, 0.3802, 0.3865], ["P", 0.8749, 0.1176, 0.3838], ["P", 0.6257, 0.8752, 0.3885], ["P", 0.8765, 0.6209, 0.3848], ["Ga", 0.0053, 0.2524, 0.3429], ["Ga", 0.2522, 0.001, 0.3441], ["Ga", 0.0016, 0.7493, 0.3435], ["Ga", 0.2534, 0.5039, 0.3443], ["Ga", 0.5002, 0.2497, 0.3433], ["Ga", 0.745, 0.9955, 0.3427], ["Ga", 0.5023, 0.7507, 0.3441], ["Ga", 0.7492, 0.5018, 0.342], ["P", 0.125, 0.125, 0.3001], ["P", 0.375, 0.375, 0.3001], ["P", 0.125, 0.625, 0.3001], ["P", 0.375, 0.875, 0.3001], ["P", 0.625, 0.125, 0.3001], ["P", 0.875, 0.375, 0.3001], ["P", 0.625, 0.625, 0.3001], ["P", 0.875, 0.875, 0.3001], ["Ga", 0.0, 0.0, 0.2572], ["Ga", 0.25, 0.25, 0.2572], ["Ga", 0.0, 0.5, 0.2572], ["Ga", 0.25, 0.75, 0.2572], ["Ga", 0.5, 0.0, 0.2572], ["Ga", 0.75, 0.25, 0.2572], ["Ga", 0.5, 0.5, 0.2572], ["Ga", 0.75, 0.75, 0.2572], ["P", 0.125, 0.375, 0.2144], ["P", 0.375, 0.125, 0.2144], ["P", 0.125, 0.875, 0.2144], ["P", 0.375, 0.625, 0.2144], ["P", 0.625, 0.375, 0.2144], ["P", 0.875, 0.125, 0.2144], ["P", 0.625, 0.875, 0.2144], ["P", 0.875, 0.625, 0.2144], ["Ga", 0.0, 0.25, 0.1715], ["Ga", 0.25, 0.0, 0.1715], ["Ga", 0.0, 0.75, 0.1715], ["Ga", 0.25, 0.5, 0.1715], ["Ga", 0.5, 0.25, 0.1715], ["Ga", 0.75, 0.0, 0.1715], ["Ga", 0.5, 0.75, 0.1715], ["Ga", 0.75, 0.5, 0.1715], ["P", 0.125, 0.125, 0.1286], ["P", 0.375, 0.375, 0.1286], ["P", 0.125, 0.625, 0.1286], ["P", 0.375, 0.875, 0.1286], ["P", 0.625, 0.125, 0.1286], ["P", 0.875, 0.375, 0.1286], ["P", 0.625, 0.625, 0.1286], ["P", 0.875, 0.875, 0.1286], ["Ga", 0.994, 0.0052, 0.085], ["Ga", 0.2562, 0.2469, 0.0873], ["Ga", 0.006, 0.4957, 0.0868], ["Ga", 0.2543, 0.7486, 0.0858], ["Ga", 0.5062, 0.9953, 0.0828], ["Ga", 0.753, 0.2459, 0.0846], ["Ga", 0.5004, 0.5014, 0.087], ["Ga", 0.7455, 0.7506, 0.0839], ["P", 0.1329, 0.3694, 0.0455], ["P", 0.3837, 0.1304, 0.0407], ["P", 0.1282, 0.8762, 0.0439], ["P", 0.3748, 0.6202, 0.0412], ["P", 0.6256, 0.3774, 0.0456], ["P", 0.8713, 0.1236, 0.0377], ["P", 0.6223, 0.8705, 0.0357], ["P", 0.8761, 0.6144, 0.046], ["Ga", 0.0148, 0.2471, 0.9998], ["Ga", 0.2131, 0.0445, 0.0099], ["Ga", 0.9847, 0.7578, 0.0082], ["Ga", 0.2724, 0.4687, 0.0017], ["Ga", 0.4966, 0.2757, 0.9987], ["Ga", 0.7714, 0.9736, 0.9917], ["Ga", 0.5197, 0.7022, 0.9946], ["Ga", 0.7406, 0.5025, 0.0011], ["O", 0.651, 0.1108, 0.6047], ["O", 0.48, 0.6344, 0.9397], ["Hf", 0.3756, 0.4887, 0.9096], ["O", 0.9774, 0.3836, 0.8016], ["Hf", 0.1336, 0.1345, 0.5085], ["Hf", 0.8474, 0.2395, 0.8205], ["O", 0.3102, 0.3393, 0.8735], ["O", 0.2686, 0.1403, 0.8305], ["O", 0.806, 0.7894, 0.4791], ["O", 0.5296, 0.895, 0.6647], ["Zr", 0.6419, 0.5196, 0.696], ["Zr", 0.6161, 0.4991, 0.818], ["O", 0.9597, 0.401, 0.7133], ["Zr", 0.771, 0.0224, 0.7533], ["Zr", 0.5489, 0.792, 0.8139], ["O", 0.499, 0.6144, 0.7845], ["Zr", 0.6896, 0.9841, 0.6556], ["O", 0.0275, 0.6747, 0.9598], ["O", 0.1939, 0.968, 0.7542], ["Zr", 0.9256, 0.5293, 0.8416], ["O", 0.4561, 0.1326, 0.7811], ["O", 0.0402, 0.567, 0.4715], ["Zr", 0.3897, 0.3503, 0.5276], ["O", 0.6496, 0.4298, 0.7504], ["Zr", 0.0714, 0.5001, 0.7486], ["O", 0.7508, 0.6649, 0.7168], ["O", 0.2357, 0.2217, 0.5619], ["O", 0.2711, 0.2524, 0.4837], ["O", 0.763, 0.8432, 0.6267], ["Hf", 0.8581, 0.928, 0.5202], ["Hf", 0.0855, 0.8322, 0.6054], ["O", 0.4083, 0.3405, 0.7217], ["O", 0.9952, 0.6777, 0.7187], ["O", 0.2144, 0.4067, 0.7897], ["O", 0.8076, 0.1853, 0.8808], ["O", 0.2158, 0.5095, 0.9474], ["O", 0.9682, 0.9032, 0.5669], ["Zr", 0.8491, 0.7262, 0.7656], ["Hf", 0.9617, 0.2341, 0.6884], ["O", 0.3956, 0.3875, 0.9721], ["O", 0.4584, 0.8781, 0.7573], ["O", 0.781, 0.6002, 0.8056], ["Hf", 0.8571, 0.7394, 0.665], ["O", 0.2648, 0.7916, 0.69], ["Zr", 0.3632, 0.4995, 0.7579], ["O", 0.9648, 0.6737, 0.6173], ["O", 0.3902, 0.2014, 0.6361], ["O", 0.9571, 0.3375, 0.6202], ["O", 0.1227, 0.1363, 0.9764], ["O", 0.1238, 0.1338, 0.4428], ["O", 0.8582, 0.1254, 0.6471], ["O", 0.0512, 0.6683, 0.8743], ["O", 0.6066, 0.347, 0.6712], ["O", 0.6805, 0.8759, 0.5398], ["O", 0.573, 0.0552, 0.479], ["Zr", 0.6516, 0.7028, 0.5181], ["Zr", 0.3251, 0.9824, 0.7948], ["Hf", 0.1097, 0.3563, 0.5808], ["O", 0.7248, 0.0217, 0.9401], ["O", 0.8605, 0.583, 0.9028], ["O", 0.2347, 0.0003, 0.5288], ["Zr", 0.8448, 0.1971, 0.589], ["O", 0.7109, 0.8443, 0.7815], ["Hf", 0.3262, 0.0788, 0.5888], ["O", 0.767, 0.3968, 0.8465], ["O", 0.9626, 0.8824, 0.7694], ["O", 0.367, 0.8235, 0.8275], ["O", 0.9698, 0.3765, 0.9661], ["O", 0.2384, 0.6457, 0.7711], ["O", 0.2097, 0.9659, 0.6143], ["Hf", 0.4315, 0.2332, 0.8364], ["O", 0.4692, 0.4323, 0.4804], ["O", 0.1944, 0.7439, 0.5617], ["Zr", 0.1103, 0.8331, 0.7187], ["O", 0.6028, 0.654, 0.8557], ["O", 0.7845, 0.0914, 0.5363], ["O", 0.4732, 0.3795, 0.8009], ["O", 0.7981, 0.9045, 0.7038], ["O", 0.8962, 0.8643, 0.9743], ["Hf", 0.2756, 0.3168, 0.6753], ["O", 0.2156, 0.4042, 0.6267], ["Zr", 0.1347, 0.5979, 0.5207], ["O", 0.2204, 0.473, 0.7114], ["Zr", 0.7367, 0.994, 0.8802], ["O", 0.6453, 0.0993, 0.7109], ["O", 0.2323, 0.4536, 0.5368], ["O", 0.3068, 0.5958, 0.8665], ["Zr", 0.0102, 0.9827, 0.8215], ["O", 0.8783, 0.3622, 0.4504], ["O", 0.9884, 0.0008, 0.4836], ["Hf", 0.1514, 0.3051, 0.8366], ["O", 0.5654, 0.1827, 0.8715], ["O", 0.006, 0.2113, 0.5496], ["O", 0.4799, 0.6082, 0.7006], ["O", 0.5895, 0.9296, 0.8521], ["O", 0.7169, 0.4479, 0.9462], ["O", 0.3811, 0.883, 0.4586], ["Zr", 0.557, 0.29, 0.6116], ["O", 0.1378, 0.207, 0.6855], ["Zr", 0.5681, 0.249, 0.7404], ["Zr", 0.9203, 0.7708, 0.914], ["O", 0.239, 0.7136, 0.4828], ["O", 0.0198, 0.864, 0.6657], ["O", 0.7485, 0.5933, 0.5529], ["O", 0.157, 0.8878, 0.8349], ["O", 0.4797, 0.1933, 0.5528], ["O", 0.5522, 0.4427, 0.8854], ["O", 0.7043, 0.2103, 0.7819], ["O", 0.8233, 0.0425, 0.8169], ["O", 0.4749, 0.7164, 0.529], ["Zr", 0.205, 0.7054, 0.8318], ["O", 0.4444, 0.9533, 0.563], ["O", 0.0099, 0.5021, 0.5589], ["O", 0.4743, 0.4165, 0.58], ["O", 0.633, 0.6327, 0.4559], ["O", 0.7367, 0.3447, 0.5877], ["O", 0.5953, 0.2241, 0.9579], ["Zr", 0.8523, 0.5134, 0.5954], ["O", 0.0124, 0.6291, 0.7964], ["O", 0.6784, 0.6545, 0.9818], ["O", 0.7408, 0.7862, 0.9071], ["O", 0.9109, 0.1381, 0.7387], ["O", 0.0274, 0.1664, 0.8285], ["O", 0.9266, 0.9197, 0.8754], ["Hf", 0.6603, 0.6132, 0.916], ["Zr", 0.6732, 0.2922, 0.9089], ["Hf", 0.4392, 0.7918, 0.7031], ["O", 0.0537, 0.413, 0.8773], ["Hf", 0.5957, 0.0467, 0.5402], ["O", 0.7633, 0.5683, 0.6472], ["Zr", 0.3352, 0.8309, 0.5242], ["Hf", 0.0372, 0.5069, 0.932]]}, "structure_after_r2scan": {"lattice_angstrom": [[10.9, 0.0, 0.0], [0.0, 10.9, 0.0], [0.0, 0.0, 31.782]], "sites_fractional": [["Ga", 0.0127, 0.0147, 0.4269], ["Ga", 0.2431, 0.241, 0.4263], ["Ga", 0.9775, 0.4808, 0.4291], ["Ga", 0.2748, 0.771, 0.4306], ["Ga", 0.4903, 0.9912, 0.4348], ["Ga", 0.7796, 0.2785, 0.4184], ["Ga", 0.5185, 0.5171, 0.4353], ["Ga", 0.7437, 0.7357, 0.428], ["P", 0.127, 0.38, 0.3866], ["P", 0.3815, 0.1233, 0.3876], ["P", 0.1261, 0.8712, 0.3881], ["P", 0.3799, 0.6251, 0.3895], ["P", 0.62, 0.3805, 0.387], ["P", 0.8726, 0.1186, 0.384], ["P", 0.6236, 0.8761, 0.3888], ["P", 0.8738, 0.6218, 0.3852], ["Ga", 0.0041, 0.2518, 0.3432], ["Ga", 0.2508, 0.0004, 0.3443], ["Ga", 0.0003, 0.7486, 0.3437], ["Ga", 0.2522, 0.5035, 0.3443], ["Ga", 0.5, 0.2495, 0.3435], ["Ga", 0.7442, 0.9953, 0.3428], ["Ga", 0.5011, 0.7502, 0.3445], ["Ga", 0.7484, 0.501, 0.3423], ["P", 0.125, 0.125, 0.3001], ["P", 0.375, 0.375, 0.3001], ["P", 0.125, 0.625, 0.3001], ["P", 0.375, 0.875, 0.3001], ["P", 0.625, 0.125, 0.3001], ["P", 0.875, 0.375, 0.3001], ["P", 0.625, 0.625, 0.3001], ["P", 0.875, 0.875, 0.3001], ["Ga", 0.0, 0.0, 0.2572], ["Ga", 0.25, 0.25, 0.2572], ["Ga", 0.0, 0.5, 0.2572], ["Ga", 0.25, 0.75, 0.2572], ["Ga", 0.5, 0.0, 0.2572], ["Ga", 0.75, 0.25, 0.2572], ["Ga", 0.5, 0.5, 0.2572], ["Ga", 0.75, 0.75, 0.2572], ["P", 0.125, 0.375, 0.2144], ["P", 0.375, 0.125, 0.2144], ["P", 0.125, 0.875, 0.2144], ["P", 0.375, 0.625, 0.2144], ["P", 0.625, 0.375, 0.2144], ["P", 0.875, 0.125, 0.2144], ["P", 0.625, 0.875, 0.2144], ["P", 0.875, 0.625, 0.2144], ["Ga", 0.0, 0.25, 0.1715], ["Ga", 0.25, 0.0, 0.1715], ["Ga", 0.0, 0.75, 0.1715], ["Ga", 0.25, 0.5, 0.1715], ["Ga", 0.5, 0.25, 0.1715], ["Ga", 0.75, 0.0, 0.1715], ["Ga", 0.5, 0.75, 0.1715], ["Ga", 0.75, 0.5, 0.1715], ["P", 0.125, 0.125, 0.1286], ["P", 0.375, 0.375, 0.1286], ["P", 0.125, 0.625, 0.1286], ["P", 0.375, 0.875, 0.1286], ["P", 0.625, 0.125, 0.1286], ["P", 0.875, 0.375, 0.1286], ["P", 0.625, 0.625, 0.1286], ["P", 0.875, 0.875, 0.1286], ["Ga", 0.9935, 0.0049, 0.0848], ["Ga", 0.2538, 0.2486, 0.0868], ["Ga", 0.0025, 0.4986, 0.0865], ["Ga", 0.2525, 0.75, 0.0854], ["Ga", 0.5034, 0.9971, 0.0828], ["Ga", 0.7505, 0.2474, 0.0845], ["Ga", 0.4987, 0.5024, 0.0862], ["Ga", 0.7432, 0.7512, 0.0835], ["P", 0.129, 0.3715, 0.0453], ["P", 0.3799, 0.132, 0.0402], ["P", 0.1256, 0.8763, 0.0429], ["P", 0.3703, 0.6199, 0.0404], ["P", 0.6228, 0.3778, 0.0445], ["P", 0.8669, 0.122, 0.038], ["P", 0.6172, 0.8702, 0.0357], ["P", 0.871, 0.6149, 0.0447], ["Ga", 0.0088, 0.2471, 0.001], ["Ga", 0.2088, 0.0464, 0.0091], ["Ga", 0.9797, 0.7599, 0.0072], ["Ga", 0.2665, 0.4695, 0.9999], ["Ga", 0.4897, 0.2784, 0.9976], ["Ga", 0.7643, 0.9741, 0.9915], ["Ga", 0.5136, 0.7043, 0.9934], ["Ga", 0.7351, 0.5027, 0.9986], ["O", 0.6429, 0.1146, 0.605], ["O", 0.4692, 0.6408, 0.9384], ["Hf", 0.3587, 0.4968, 0.9066], ["O", 0.9637, 0.3875, 0.8009], ["Hf", 0.1271, 0.1373, 0.5084], ["Hf", 0.8302, 0.244, 0.8204], ["O", 0.2924, 0.3485, 0.8705], ["O", 0.2474, 0.1515, 0.8247], ["O", 0.7993, 0.7935, 0.4795], ["O", 0.5237, 0.8965, 0.6636], ["Zr", 0.6311, 0.5261, 0.6949], ["Zr", 0.6026, 0.5052, 0.8157], ["O", 0.9399, 0.3997, 0.7125], ["Zr", 0.7569, 0.0259, 0.7531], ["Zr", 0.5333, 0.7983, 0.813], ["O", 0.4804, 0.6207, 0.7835], ["Zr", 0.682, 0.988, 0.6552], ["O", 0.0196, 0.6753, 0.9586], ["O", 0.1864, 0.9648, 0.7495], ["Zr", 0.913, 0.5355, 0.8409], ["O", 0.4418, 0.1389, 0.7781], ["O", 0.0369, 0.5722, 0.4708], ["Zr", 0.3812, 0.3544, 0.5276], ["O", 0.6379, 0.4378, 0.7497], ["Zr", 0.0518, 0.5031, 0.7462], ["O", 0.7322, 0.6745, 0.7158], ["O", 0.2277, 0.2263, 0.5615], ["O", 0.2652, 0.255, 0.4837], ["O", 0.7579, 0.8494, 0.6263], ["Hf", 0.852, 0.93, 0.5213], ["Hf", 0.0813, 0.8337, 0.6073], ["O", 0.3954, 0.3507, 0.7207], ["O", 0.9763, 0.6719, 0.7184], ["O", 0.1991, 0.4268, 0.7895], ["O", 0.7831, 0.1879, 0.88], ["O", 0.2026, 0.5078, 0.9462], ["O", 0.9645, 0.8998, 0.567], ["Zr", 0.835, 0.7334, 0.7645], ["Hf", 0.9506, 0.2317, 0.6895], ["O", 0.3894, 0.3902, 0.9703], ["O", 0.4462, 0.8823, 0.7554], ["O", 0.7706, 0.6061, 0.8044], ["Hf", 0.8488, 0.7426, 0.6647], ["O", 0.2584, 0.794, 0.6835], ["Zr", 0.3475, 0.5069, 0.7553], ["O", 0.9553, 0.6743, 0.6169], ["O", 0.3795, 0.2055, 0.6362], ["O", 0.9481, 0.3417, 0.6191], ["O", 0.1162, 0.1382, 0.9763], ["O", 0.1204, 0.1341, 0.4427], ["O", 0.852, 0.1275, 0.6469], ["O", 0.0345, 0.683, 0.8712], ["O", 0.5955, 0.3495, 0.6716], ["O", 0.6734, 0.8789, 0.5402], ["O", 0.5672, 0.0575, 0.4796], ["Zr", 0.6442, 0.7062, 0.5183], ["Zr", 0.3107, 0.9879, 0.7914], ["Hf", 0.1001, 0.3605, 0.5795], ["O", 0.7107, 0.0171, 0.9403], ["O", 0.8531, 0.5836, 0.9034], ["O", 0.2295, 0.0045, 0.5283], ["Zr", 0.8371, 0.2013, 0.5888], ["O", 0.6966, 0.8501, 0.7811], ["Hf", 0.3173, 0.0838, 0.5887], ["O", 0.7516, 0.4028, 0.8452], ["O", 0.9513, 0.8831, 0.7707], ["O", 0.3521, 0.8306, 0.8253], ["O", 0.9543, 0.3778, 0.9687], ["O", 0.2177, 0.6725, 0.7637], ["O", 0.1956, 0.9769, 0.6138], ["Hf", 0.4111, 0.241, 0.8328], ["O", 0.4638, 0.4338, 0.4806], ["O", 0.1908, 0.747, 0.5631], ["Zr", 0.1147, 0.8153, 0.7203], ["O", 0.5909, 0.6589, 0.8536], ["O", 0.7779, 0.0932, 0.5369], ["O", 0.4588, 0.3868, 0.7988], ["O", 0.7891, 0.9086, 0.7041], ["O", 0.89, 0.8669, 0.974], ["Hf", 0.2637, 0.3214, 0.6744], ["O", 0.2049, 0.4076, 0.6258], ["Zr", 0.1259, 0.6036, 0.5213], ["O", 0.2033, 0.4778, 0.71], ["Zr", 0.7244, 0.9921, 0.8805], ["O", 0.635, 0.1044, 0.7099], ["O", 0.2238, 0.4585, 0.5361], ["O", 0.2887, 0.6062, 0.8646], ["Zr", 0.9932, 0.9897, 0.822], ["O", 0.8777, 0.3627, 0.4513], ["O", 0.9814, 0.0041, 0.4842], ["Hf", 0.1334, 0.3141, 0.8344], ["O", 0.5366, 0.1924, 0.8709], ["O", 0.998, 0.2146, 0.5492], ["O", 0.4664, 0.6113, 0.6997], ["O", 0.5753, 0.9321, 0.8524], ["O", 0.7016, 0.4494, 0.944], ["O", 0.3764, 0.8847, 0.4588], ["Zr", 0.5483, 0.2935, 0.6113], ["O", 0.1278, 0.2122, 0.6866], ["Zr", 0.5572, 0.2558, 0.7386], ["Zr", 0.912, 0.7734, 0.9133], ["O", 0.2301, 0.7202, 0.4836], ["O", 0.0151, 0.8543, 0.6676], ["O", 0.7399, 0.5973, 0.5535], ["O", 0.1449, 0.8976, 0.8317], ["O", 0.4727, 0.1975, 0.5529], ["O", 0.5358, 0.4521, 0.8841], ["O", 0.6892, 0.2155, 0.7811], ["O", 0.807, 0.0463, 0.8168], ["O", 0.4678, 0.7198, 0.5288], ["Zr", 0.1862, 0.7145, 0.8287], ["O", 0.4367, 0.9571, 0.5639], ["O", 0.0007, 0.5064, 0.558], ["O", 0.4633, 0.4202, 0.5806], ["O", 0.6281, 0.6345, 0.456], ["O", 0.7265, 0.3471, 0.5877], ["O", 0.5875, 0.2211, 0.9574], ["Zr", 0.8448, 0.5169, 0.5955], ["O", 0.0055, 0.6305, 0.7959], ["O", 0.6716, 0.6552, 0.98], ["O", 0.7325, 0.7866, 0.9048], ["O", 0.9008, 0.1407, 0.7409], ["O", 0.008, 0.1737, 0.8313], ["O", 0.9154, 0.9274, 0.8763], ["Hf", 0.6475, 0.6152, 0.9142], ["Zr", 0.6506, 0.2959, 0.9072], ["Hf", 0.4295, 0.7951, 0.7012], ["O", 0.0395, 0.4201, 0.877], ["Hf", 0.5883, 0.049, 0.5408], ["O", 0.7546, 0.571, 0.6473], ["Zr", 0.3279, 0.8344, 0.5251], ["Hf", 0.0205, 0.5042, 0.9331]]}, "definitions": "The barrier for holes is the channel's valence edge less the insulator's, and that for electrons is the insulator's conduction edge less the channel's. By our own rule, the glass's valence edge passes over one filled level for every 20 anions, which in oxides usually puts it 0.2 to 0.7 eV under the highest, and with nitrogen can put it further. Its conduction edge passes over up to as many empty levels that are spread over fewer than ten atoms.", "run_times": ["r²SCAN and HSE06 on the channel's crystal in our DFT code (8 atoms): 15 s on 16 vCPUs (AMD EPYC).", "melt, quench and vibrations of the glass with PET-MAD, 6 runs (99 atoms): 1,718 to 1,877 s each on 4 vCPUs (AMD EPYC).", "r²SCAN relaxation of the glass in our DFT code, 6 runs (99 atoms): 141 to 843 s each on 16 vCPUs (AMD EPYC, Intel Xeon).", "levels of the glass in our DFT code, once with HSE06 and twice with dielectric-dependent PBE0, 6 runs (99 atoms): 269 to 452 s each on 16 vCPUs (AMD EPYC).", "melt and quench of the insulator on the channel with PET-MAD, 10 runs (220 atoms): 642 to 1,605 s each on 16 vCPUs (AMD EPYC, Intel Xeon).", "r²SCAN relaxation of the stack in our DFT code, 10 runs (220 atoms): 181 to 743 s each on 16 vCPUs (AMD EPYC, Intel Xeon)."]}